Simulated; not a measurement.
{"formula": "Ga7AlAs8", "space_group": "F-43m", "property": "electric field gradients and quadrupole couplings", "method": {"name": "r²SCAN", "program": "dft", "known_error": "In our tests on 74 crystals, 83 quadrupole couplings of various elements lay typically 10% from the measured ones, and within 25% four times in five, though small ones can be far off."}, "notes": ["The gradients are for atoms at rest. Vzz is the tensor's principal value of largest size. A coupling is the size of eQVzz/h, for the isotope's tabulated quadrupole moment Q (Stone, IAEA, INDC(NDS)-0833, 2021). A site's number counts its element's sites in the structure's order."], "structure": {"cell": {"a": 11.337}, "sites": [["Ga", "4a", 0, 0, 0], ["Ga", "24g", 0.0002, 0.25, 0.25], ["Al", "4b", 0.5, 0.5, 0.5], ["As", "16e", 0.3751, 0.3751, 0.3751], ["As", "16e", 0.875, 0.875, 0.875]], "relaxed_in": "r²SCAN", "starting_structure": "an ordered model of a disordered alloy, made by putting other elements into a structure from the Materials Project or the Crystallography Open Database and relaxing it with the learned potential PET-OMat"}, "values": {"sites": {"Ga1": {"Vzz_1e21_V_per_m2": 0.0}, "Ga2": {"Vzz_1e21_V_per_m2": 0.035, "asymmetry": 0.32, "isotope": "69Ga", "quadrupole_coupling_size_MHz": 0.146, "highest_NQR_line_MHz": 0.074}, "Al": {"Vzz_1e21_V_per_m2": 0.0}, "As1": {"Vzz_1e21_V_per_m2": -4.86, "asymmetry": 0.0, "Vzz_axis": "along ⟨111⟩ (towards a neighbouring Al)", "isotope": "75As", "quadrupole_coupling_size_MHz": 36.5, "highest_NQR_line_MHz": 18.3}, "As2": {"Vzz_1e21_V_per_m2": -0.074, "asymmetry": 0.0, "Vzz_axis": "along ⟨111⟩ (towards a neighbouring Ga)", "isotope": "75As", "quadrupole_coupling_size_MHz": 0.554, "highest_NQR_line_MHz": 0.277}}}, "ground_state": {"method": "r²SCAN", "program": "dft", "energy_above_hull_meV_per_atom": 1, "magnetic_order": "none"}, "notes_on_the_results": {"notes": ["By Löwdin's projections, As1's p orbital along the axis of Vzz holds 1.27 electrons, and the two across it 1.21 each on average; As2's p orbital along the axis of Vzz holds 1.21 electrons, and the two across it 1.21 each on average. These counts move charge from anions to cations, so they compare only between sites with like neighbours, and to about 0.03 electron. In our tests an imbalance of under 0.2 electron followed the gradient poorly.", "The remaining notes are on the crystal's structure and ground state.", "At its size, the gap in r²SCAN is typically 20 to 40% too narrow, by our tests, and can be under half the real one."]}, "run_times": {"this_property": ["r²SCAN single point with electric field gradients (16 atoms, 5×5×5 k-mesh): 13 s on 4 vCPUs (AMD EPYC).", "r²SCAN single point (16 atoms, 5×5×5 k-mesh): 14 s on 4 vCPUs (AMD EPYC).", "Together these used 1.8 vCPU-minutes."]}}